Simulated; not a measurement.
{"series": "Light impurities in Ta, between the sites", "what_changes": "the guest", "about": "These values are gathered from the members' own records, and the series may have further members that aren't given here. A pair of members is compared in the methods that have both. The methods disagree on it if two put it in opposite orders, each by more than any stated margin, and it's otherwise too close to tell if one is within that margin. Signs are counted likewise. A percentage is null where the mean size is within the margin. Agreement between methods doesn't show that they're right.", "quantities": [{"quantity": "the static solution energy from the guest's element, in eV", "methods_and_checks": [{"for": ["H"], "about": "Calculated in VASP, in an ideal crystal, at r²SCAN's structures, which began from learned potentials' searches. The other methods are single points. A check against measurements of hydrogen in metals met our marks for the heats of solution, solubilities and vacancies' binding or dissociation energies."}, {"for": ["He"], "about": "Calculated in VASP, in an ideal crystal, at r²SCAN's structures, which began from learned potentials' searches. The other methods are single points. A check against measurements of helium in metals had too few cases for a verdict."}, {"for": ["B", "C", "N", "O"], "about": "Calculated in VASP, in an ideal crystal, at r²SCAN's structures, which began from learned potentials' searches. The other methods are single points. A check against measurements of B, C, N or O in metals missed our marks for the heats of solution."}, {"for": ["F", "P", "S", "Cl", "Ar", "Br", "I"], "about": "Calculated in VASP, in an ideal crystal, at r²SCAN's structures, which began from learned potentials' searches. The other methods are single points. We found no sound measurement for this sort of guest and host, so these values are unchecked."}], "members": [{"member": "H", "note": "The guest's element is taken as H₂ gas.", "r²SCAN": -0.48, "r²SCAN+rVV10": -0.52, "PBEsol": -0.51, "RPBE": -0.26}, {"member": "He", "note": "The guest's element is taken as He gas.", "r²SCAN": 3.38, "r²SCAN+rVV10": 3.36, "PBEsol": 3.35, "RPBE": 3.64}, {"member": "B", "note": "The guest's element is taken as α-rhombohedral B.", "r²SCAN": -0.08, "r²SCAN+rVV10": -0.06, "PBEsol": 0.21, "RPBE": -0.02}, {"member": "C", "note": "The guest's element is taken as diamond, which is not its standard state.", "r²SCAN": -1.25, "r²SCAN+rVV10": -1.24, "PBEsol": -0.9, "RPBE": -1.08}, {"member": "N", "note": "The guest's element is taken as N₂ gas.", "r²SCAN": -2.94, "r²SCAN+rVV10": -3.08, "PBEsol": -2.76, "RPBE": -2.18}, {"member": "O", "note": "The guest's element is taken as O₂ gas.", "r²SCAN": -4.16, "r²SCAN+rVV10": -4.29, "PBEsol": -3.8, "RPBE": -3.27}, {"member": "F", "note": "The guest's element is taken as F₂ gas.", "r²SCAN": -1.86, "r²SCAN+rVV10": -1.94, "PBEsol": -1.27, "RPBE": -1.0}, {"member": "P", "note": "The guest's element is taken as P₂ gas, which is not its standard state.", "r²SCAN+rVV10": -0.98, "PBEsol": -0.63, "RPBE": -0.35}, {"member": "S", "note": "The guest's element is taken as S₂ gas, which is not its standard state.", "r²SCAN": -1.04, "r²SCAN+rVV10": -1.21, "PBEsol": -0.97, "RPBE": -0.49}, {"member": "Cl", "note": "The guest's element is taken as Cl₂ gas.", "r²SCAN": 1.45, "r²SCAN+rVV10": 1.28, "PBEsol": 1.59, "RPBE": 2.12}, {"member": "Ar", "note": "The guest's element is taken as Ar gas.", "r²SCAN": 8.62, "r²SCAN+rVV10": 8.46, "PBEsol": 8.46, "RPBE": 9.16}, {"member": "Br", "note": "The guest's element is taken as Br₂ gas, which is not its standard state.", "r²SCAN": 3.74, "r²SCAN+rVV10": 3.58, "PBEsol": 3.84, "RPBE": 4.25}, {"member": "I", "note": "The guest's element is taken as I₂ gas, which is not its standard state. Its own record lists a doubt.", "r²SCAN": 6.31, "r²SCAN+rVV10": 6.1, "PBEsol": 6.3, "RPBE": 6.64}]}, {"quantity": "the static migration barrier in the easiest direction, in eV", "methods_and_checks": [{"for": ["H"], "about": "Calculated in VASP, in an ideal crystal, at r²SCAN's structures, which began from learned potentials' searches. The other methods are single points. A check against measurements of hydrogen in metals missed our marks for the activation energies."}, {"for": ["He", "F", "P", "S", "Cl", "Ar", "Br", "I"], "about": "Calculated in VASP, in an ideal crystal, at r²SCAN's structures, which began from learned potentials' searches. The other methods are single points. We found no sound measurement for this sort of guest and host, so these values are unchecked."}, {"for": ["B", "C", "N", "O"], "about": "Calculated in VASP, in an ideal crystal, at r²SCAN's structures, which began from learned potentials' searches. The other methods are single points. A check against measurements of B, C, N or O in metals missed our marks for the diffusivities."}], "members": [{"member": "H", "r²SCAN": 0.19, "r²SCAN+rVV10": 0.19, "PBEsol": 0.18, "RPBE": 0.18}, {"member": "He", "note": "Its own record lists a doubt.", "r²SCAN": 0.1, "r²SCAN+rVV10": 0.1, "PBEsol": 0.1, "RPBE": 0.08}, {"member": "B", "r²SCAN": 1.02, "r²SCAN+rVV10": 1.02, "PBEsol": 1.02, "RPBE": 1.0}, {"member": "C", "r²SCAN": 1.55, "r²SCAN+rVV10": 1.56, "PBEsol": 1.56, "RPBE": 1.48}, {"member": "N", "r²SCAN": 1.51, "r²SCAN+rVV10": 1.54, "PBEsol": 1.51, "RPBE": 1.36}, {"member": "O", "r²SCAN": 1.05, "r²SCAN+rVV10": 1.08, "PBEsol": 1.0, "RPBE": 0.88}, {"member": "F", "r²SCAN": 0.5, "r²SCAN+rVV10": 0.51, "PBEsol": 0.43, "RPBE": 0.39}, {"member": "P", "note": "With vacancies in equilibrium, r²SCAN has only about 10^-6 of the guests as interstitials at 400 °C.", "r²SCAN": 0.96, "r²SCAN+rVV10": 0.96, "PBEsol": 0.93, "RPBE": 0.91}, {"member": "S", "r²SCAN": 1.2, "r²SCAN+rVV10": 1.21, "PBEsol": 1.21, "RPBE": 1.13}, {"member": "Cl", "note": "With vacancies in equilibrium, r²SCAN has only about 10^-1 of the guests as interstitials at 400 °C.", "r²SCAN": 1.09, "r²SCAN+rVV10": 1.11, "PBEsol": 1.08, "RPBE": 0.95}, {"member": "Ar", "note": "With vacancies in equilibrium, r²SCAN has only about 10^-11 of the guests as interstitials at 400 °C.", "r²SCAN": 0.64, "r²SCAN+rVV10": 0.67, "PBEsol": 0.65, "RPBE": 0.5}, {"member": "Br", "note": "With vacancies in equilibrium, r²SCAN has only about 10^-15 of the guests as interstitials at 400 °C.", "r²SCAN": 0.7, "r²SCAN+rVV10": 0.71, "PBEsol": 0.69, "RPBE": 0.62}, {"member": "I", "note": "With vacancies in equilibrium, r²SCAN has only about 10^-32 of the guests as interstitials at 400 °C. Its own record lists a doubt.", "r²SCAN": 0.29, "r²SCAN+rVV10": 0.31, "PBEsol": 0.33, "RPBE": 0.29}], "agreement": {"margin": 0.03, "all methods": {"on_each_member's_sign": {"agree": 13, "disagree": 0}, "on_each_pair's_order": {"agree": 73, "disagree": 2, "too_close_to_tell": 3}}, "r²SCAN+rVV10 against r²SCAN": {"on_each_member's_sign": {"agree": 13, "disagree": 0}, "on_each_pair's_order": {"agree": 75, "disagree": 0, "too_close_to_tell": 3}, "mean_difference": 0.0131, "mean_absolute_difference_as_percent_of_the_mean_size": 1.6, "mean_absolute_difference_in_changes_between_members_as_percent_of_their_mean_size": 2.4}, "PBEsol against r²SCAN": {"on_each_member's_sign": {"agree": 13, "disagree": 0}, "on_each_pair's_order": {"agree": 77, "disagree": 0, "too_close_to_tell": 1}, "mean_difference": -0.00846, "mean_absolute_difference_as_percent_of_the_mean_size": 2.3, "mean_absolute_difference_in_changes_between_members_as_percent_of_their_mean_size": 5.5}, "RPBE against r²SCAN": {"on_each_member's_sign": {"agree": 13, "disagree": 0}, "on_each_pair's_order": {"agree": 75, "disagree": 1, "too_close_to_tell": 2}, "mean_difference": -0.0792, "mean_absolute_difference_as_percent_of_the_mean_size": 9.5, "mean_absolute_difference_in_changes_between_members_as_percent_of_their_mean_size": 12.3}}}, {"quantity": "log₁₀ of a lone interstitial's diffusivity in m²/s, in the fastest direction at 400 °C, by transition-state theory with the guest's own vibrations", "methods_and_checks": [{"for": ["H"], "about": "Calculated in VASP, in an ideal crystal, at r²SCAN's structures, which began from learned potentials' searches. The other methods are single points. A check against measurements of hydrogen in metals missed our marks for the activation energies."}, {"for": ["He", "F", "P", "S", "Cl", "Ar", "Br", "I"], "about": "Calculated in VASP, in an ideal crystal, at r²SCAN's structures, which began from learned potentials' searches. The other methods are single points. We found no sound measurement for this sort of guest and host, so these values are unchecked."}, {"for": ["B", "C", "N", "O"], "about": "Calculated in VASP, in an ideal crystal, at r²SCAN's structures, which began from learned potentials' searches. The other methods are single points. A check against measurements of B, C, N or O in metals missed our marks for the diffusivities."}], "members": [{"member": "H", "r²SCAN": -8.1, "r²SCAN+rVV10": -8.1, "PBEsol": -8.0, "RPBE": -8.0}, {"member": "He", "note": "Its own record lists a doubt.", "r²SCAN": -7.9, "r²SCAN+rVV10": -7.9, "PBEsol": -7.9, "RPBE": -7.8}, {"member": "B", "r²SCAN": -14.1, "r²SCAN+rVV10": -14.1, "PBEsol": -14.1, "RPBE": -14.0}, {"member": "C", "r²SCAN": -18.1, "r²SCAN+rVV10": -18.2, "PBEsol": -18.2, "RPBE": -17.6}, {"member": "N", "r²SCAN": -17.8, "r²SCAN+rVV10": -18.1, "PBEsol": -17.8, "RPBE": -16.7}, {"member": "O", "r²SCAN": -14.7, "r²SCAN+rVV10": -14.9, "PBEsol": -14.3, "RPBE": -13.4}, {"member": "F", "r²SCAN": -11.0, "r²SCAN+rVV10": -11.1, "PBEsol": -10.4, "RPBE": -10.2}, {"member": "P", "note": "With vacancies in equilibrium, r²SCAN has only about 10^-6 of the guests as interstitials at 400 °C.", "r²SCAN": -13.4, "r²SCAN+rVV10": -13.4, "PBEsol": -13.3, "RPBE": -13.2}, {"member": "S", "r²SCAN": -15.7, "r²SCAN+rVV10": -15.8, "PBEsol": -15.7, "RPBE": -15.1}, {"member": "Cl", "note": "With vacancies in equilibrium, r²SCAN has only about 10^-1 of the guests as interstitials at 400 °C.", "r²SCAN": -15.0, "r²SCAN+rVV10": -15.2, "PBEsol": -14.9, "RPBE": -14.0}, {"member": "Ar", "note": "With vacancies in equilibrium, r²SCAN has only about 10^-11 of the guests as interstitials at 400 °C.", "r²SCAN": -11.8, "r²SCAN+rVV10": -12.0, "PBEsol": -11.9, "RPBE": -10.7}, {"member": "Br", "note": "With vacancies in equilibrium, r²SCAN has only about 10^-15 of the guests as interstitials at 400 °C.", "r²SCAN": -12.1, "r²SCAN+rVV10": -12.2, "PBEsol": -12.1, "RPBE": -11.5}, {"member": "I", "note": "With vacancies in equilibrium, r²SCAN has only about 10^-32 of the guests as interstitials at 400 °C. Its own record lists a doubt.", "r²SCAN": -9.5, "r²SCAN+rVV10": -9.6, "PBEsol": -9.7, "RPBE": -9.4}], "agreement": {"margin": 0.3, "all methods": {"on_each_member's_sign": {"agree": 13, "disagree": 0}, "on_each_pair's_order": {"agree": 71, "disagree": 1, "too_close_to_tell": 6}}, "r²SCAN+rVV10 against r²SCAN": {"on_each_member's_sign": {"agree": 13, "disagree": 0}, "on_each_pair's_order": {"agree": 74, "disagree": 0, "too_close_to_tell": 4}, "mean_difference": -0.108, "mean_absolute_difference_as_percent_of_the_mean_size": 0.8, "mean_absolute_difference_in_changes_between_members_as_percent_of_their_mean_size": 2.7}, "PBEsol against r²SCAN": {"on_each_member's_sign": {"agree": 13, "disagree": 0}, "on_each_pair's_order": {"agree": 73, "disagree": 0, "too_close_to_tell": 5}, "mean_difference": 0.0692, "mean_absolute_difference_as_percent_of_the_mean_size": 1.0, "mean_absolute_difference_in_changes_between_members_as_percent_of_their_mean_size": 5.6}, "RPBE against r²SCAN": {"on_each_member's_sign": {"agree": 13, "disagree": 0}, "on_each_pair's_order": {"agree": 71, "disagree": 1, "too_close_to_tell": 6}, "mean_difference": 0.585, "mean_absolute_difference_as_percent_of_the_mean_size": 4.5, "mean_absolute_difference_in_changes_between_members_as_percent_of_their_mean_size": 13.1}}}]}